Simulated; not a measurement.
{"formula": "CsGdSiS4", "space_group": "P2_12_12_1", "property": "refractive index and optical absorption", "method": {"name": "r²SCAN+rVV10 by independent particles, moved to HSE06's gap, without excitons, local fields, phonons or spin–orbit coupling", "program": "dft", "known_error": "We have no test on magnets, and in our tests on 54 other crystals with direct gaps over 1.2 eV, it missed the refractive index measured below the gap by 3% on average."}, "notes": ["In a magnet one shift for all transitions is crude, and those within an ion's own shell, which colour many such crystals, are missing. r²SCAN+rVV10 misplaces the f levels of Gd, so the transitions from or to them are unreliable.", "The onsets share the error of HSE06's gap. In our tests on 150 semiconductors to which it gave 1 to 4 eV, HSE06 missed the measured gap by 0.3 eV on average, and was up to about 1 eV too narrow in ionic ones.", "Coordinates of k are in the reciprocal axes of the conventional cell.", "The remaining notes are on the crystal's structure and ground state.", "The gap in r²SCAN+rVV10 is typically 20 to 30% too narrow, by our tests.", "r²SCAN+rVV10 can choose the wrong magnetic order, or give one to a crystal that really has none."], "caution": "The crystal's structure or ground state is in some doubt; see the notes after the results.", "values": {"refractive_index_at_long_wavelengths": 2.13, "electronic_permittivity": 4.54, "refractive_index_at_589_nm": 2.2, "refractive_index_at_589_nm_by_polarisation": {"along a": 2.24, "along b": 2.2, "along c": 2.17}, "birefringence_at_long_wavelengths": 0.061, "birefringence_at_589_nm": 0.075, "abbe_number": 22, "onset_of_direct_absorption_at_1_per_μm_eV": 3.93, "onset_above_band_gap_eV": 0.04, "onset_of_direct_absorption_at_10_per_μm_eV": 4.52, "direct_absorption_at_589_nm_per_μm": 0, "efficiency_of_an_ideal_solar_cell_0.5_μm_thick_by_direct_absorption_percent": 0.1}, "structure": {"cell": {"a": 6.348, "b": 6.689, "c": 17.59}, "sites": [["Cs", "4a", -0.0025, 0.01, 0.032], ["Gd", "4a", 0.2076, 0.5178, 0.7279], ["Si", "4a", 0.2106, 0.0193, 0.3343], ["S", "4a", 0.0531, 0.515, 0.0939], ["S", "4a", 0.0682, 0.748, 0.8553], ["S", "4a", 0.1052, 0.2457, 0.8465], ["S", "4a", 0.1134, 0.0696, 0.2205]], "relaxed_in": "r²SCAN+rVV10", "starting_structure": "a measured one from the Crystallography Open Database"}, "ground_state": {"method": "r²SCAN+rVV10", "program": "dft", "energy_above_hull_meV_per_atom": 0, "magnetic_order": "antiferromagnetic", "kind_of_order_is_decided_in_this_method": false}, "notes_on_the_results": {"notes": ["Every transition is moved up by 0.87 eV, which makes the least direct gap 3.91 eV, as in HSE06. That is also its band gap, to within 0.02 eV.", "The transition across r²SCAN+rVV10's least direct gap, at a point near k = (0.36, 0, 0), is weak: its Kane energy 2|p|²/m is 0.14 eV, as a mean over polarisations (0.06 along a, 0.33 along b and 0.04 along c). Several states lie at each end, and the Kane energy is summed over those at one end. The first transition at that point whose mean Kane energy is 1 eV or more lies 1.04 eV higher.", "Some polarisation reaches 1 per μm at 3.91 eV, and at 4.04 eV all of them do, a spread of 0.12 eV. By axis, it is first reached at 3.99 eV along a, 3.91 eV along b and 4.04 eV along c.", "Up to 11 eV, the mean ε₂, smoothed, has a peak of 7.3 at 7.9 eV.", "The remaining notes are on the crystal's structure and ground state.", "Learned potentials relaxed some other structures of this formula and put them higher, and DFT didn't calculate them, so one may still be lower.", "The magnetic order is undecided, since the lowest states are too close to rank with confidence.", "The gap depends on the order: in r²SCAN+rVV10 and on the same k-points, another state, with a net moment of 3.5 μB per formula unit, has a gap that is 0.07 eV narrower."]}, "run_times": {"this_property": ["HSE06 single point with band energies (28 atoms, 8 k-points, bands at 5 k-points, spin-polarised): 1.9 min on 32 vCPUs (AMD EPYC).", "r²SCAN+rVV10 single point with independent-particle optics, 2 runs (28 atoms, 60 k-points, spin-polarised): 4.3 min (1 k-point for the optics, 106 empty bands) and 58 min (182 empty bands) on 16 vCPUs (AMD EPYC).", "Together these used 18 vCPU-hours."]}}